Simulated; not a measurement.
{"formula": "Sc5Pd6Ag", "space_group": "Immm", "property": "Bader charges", "method": {"name": "r²SCAN, with Bader's analysis of the density", "program": "our DFT code", "known_error": "In our tests on over 100 crystals, our DFT code's and VASP's mean charges of an element differed by 0.01 e in the median, and by about 0.3 e at most, in perchlorates, where our DFT code's match a calculation with all the electrons."}, "notes": ["Sites are numbered by element in the order of the structure's list, and are given only where an element's atoms differ by 0.05 e or more.", "A Bader charge is not an oxidation state: in a salt it's usually smaller, and in an alloy it also counts how the atoms share the space.", "Our own script averages the atoms' charges, and gives any maximum of the density on a bond between two like atoms of a non-metal or metalloid to those atoms.", "Electrons between the atoms, as in an electride, count as an atom's unless the density has a maximum there."], "structure": {"cell": {"a": 4.612, "b": 6.62, "c": 13.722}, "sites": [["Sc", "2a", 0, 0, 0], ["Sc", "4i", 0, 0, 0.3481], ["Sc", "4j", 0.5, 0, 0.1719], ["Pd", "4h", 0, 0.275, 0.5], ["Pd", "8l", 0, 0.2379, 0.1727], ["Ag", "2d", 0.5, 0, 0.5]], "relaxed_in": "r²SCAN", "starting_structure": "a calculated one from the Alexandria database"}, "values": {"mean_charges_e": {"Sc": 1.61, "Pd": -1.3, "Ag": -0.29}, "charges_of_unlike_sites_e": {"Pd1": -1.23, "Pd2": -1.33}, "mean_basin_volumes_Å3": {"Sc": 10.6, "Pd": 22.9, "Ag": 19.2}}, "ground_state": {"method": "r²SCAN", "program": "our DFT code", "energy_above_hull_meV_per_atom": 11, "magnetic_order": "none"}, "run_times": {"this_property": ["Our DFT code, r²SCAN single point with Bader charges (12 atoms, 432 k-points): 13 s on 16 vCPUs (AMD EPYC)."]}}